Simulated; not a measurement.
{"formula": "C9H15NO", "space_group": "P2_1", "property": "electric field gradients and quadrupole couplings", "method": {"name": "r²SCAN+rVV10", "program": "dft", "known_error": "In our tests on 74 crystals, 83 quadrupole couplings of various elements lay typically 10% from the measured ones, and within 25% four times in five, though small ones can be far off."}, "notes": ["The gradients are for atoms at rest. Vzz is the tensor's principal value of largest size. A coupling is the size of eQVzz/h, for the isotope's tabulated quadrupole moment Q (Stone, IAEA, INDC(NDS)-0833, 2021). A site's number counts its element's sites in the structure's order.", "Our tests had no ²H, and no ¹⁴N in a molecule. Where water or a CH₃, NH₃ or NH₄ group turns, a measured coupling is an average, and can be far smaller.", "The remaining notes are on the crystal's structure and ground state.", "In a crystal of molecules, the gap in r²SCAN+rVV10 was typically 35 to 45% narrower than by G₀W₀ in our tests."], "values": {"sites": {"C1": {"Vzz_1e21_V_per_m2": -0.34, "asymmetry": 0.68}, "C2": {"Vzz_1e21_V_per_m2": 2.78, "asymmetry": 0.05}, "C3": {"Vzz_1e21_V_per_m2": 0.52, "asymmetry": 0.51}, "C4": {"Vzz_1e21_V_per_m2": -0.61, "asymmetry": 0.33}, "C5": {"Vzz_1e21_V_per_m2": 0.64, "asymmetry": 0.5}, "C6": {"Vzz_1e21_V_per_m2": -0.55, "asymmetry": 0.76}, "C7": {"Vzz_1e21_V_per_m2": -0.48, "asymmetry": 0.52}, "C8": {"Vzz_1e21_V_per_m2": 3.77, "asymmetry": 0.43}, "C9": {"Vzz_1e21_V_per_m2": -0.39, "asymmetry": 0.72}, "H1": {"Vzz_1e21_V_per_m2": 2.8, "asymmetry": 0.03, "isotope": "2H", "quadrupole_coupling_size_MHz": 0.193, "highest_NQR_line_MHz": 0.147}, "H2": {"Vzz_1e21_V_per_m2": 2.57, "asymmetry": 0.02, "isotope": "2H", "quadrupole_coupling_size_MHz": 0.177, "highest_NQR_line_MHz": 0.134}, "H3": {"Vzz_1e21_V_per_m2": 2.5, "asymmetry": 0.05, "isotope": "2H", "quadrupole_coupling_size_MHz": 0.173, "highest_NQR_line_MHz": 0.132}, "H4": {"Vzz_1e21_V_per_m2": 2.76, "asymmetry": 0.01, "isotope": "2H", "quadrupole_coupling_size_MHz": 0.19, "highest_NQR_line_MHz": 0.143}, "H5": {"Vzz_1e21_V_per_m2": 2.61, "asymmetry": 0.02, "isotope": "2H", "quadrupole_coupling_size_MHz": 0.18, "highest_NQR_line_MHz": 0.136}, "H6": {"Vzz_1e21_V_per_m2": 2.81, "asymmetry": 0.02, "isotope": "2H", "quadrupole_coupling_size_MHz": 0.194, "highest_NQR_line_MHz": 0.147}, "H7": {"Vzz_1e21_V_per_m2": 2.71, "asymmetry": 0.02, "isotope": "2H", "quadrupole_coupling_size_MHz": 0.187, "highest_NQR_line_MHz": 0.141}, "H8": {"Vzz_1e21_V_per_m2": 2.73, "asymmetry": 0.01, "isotope": "2H", "quadrupole_coupling_size_MHz": 0.189, "highest_NQR_line_MHz": 0.142}, "H9": {"Vzz_1e21_V_per_m2": 2.79, "asymmetry": 0.02, "isotope": "2H", "quadrupole_coupling_size_MHz": 0.193, "highest_NQR_line_MHz": 0.146}, "H10": {"Vzz_1e21_V_per_m2": 2.78, "asymmetry": 0.03, "isotope": "2H", "quadrupole_coupling_size_MHz": 0.192, "highest_NQR_line_MHz": 0.146}, "H11": {"Vzz_1e21_V_per_m2": 2.77, "asymmetry": 0.01, "isotope": "2H", "quadrupole_coupling_size_MHz": 0.191, "highest_NQR_line_MHz": 0.144}, "H12": {"Vzz_1e21_V_per_m2": 2.67, "asymmetry": 0.02, "isotope": "2H", "quadrupole_coupling_size_MHz": 0.185, "highest_NQR_line_MHz": 0.139}, "H13": {"Vzz_1e21_V_per_m2": 2.99, "asymmetry": 0.16, "isotope": "2H", "quadrupole_coupling_size_MHz": 0.207, "highest_NQR_line_MHz": 0.163}, "H14": {"Vzz_1e21_V_per_m2": 2.7, "asymmetry": 0.01, "isotope": "2H", "quadrupole_coupling_size_MHz": 0.187, "highest_NQR_line_MHz": 0.141}, "H15": {"Vzz_1e21_V_per_m2": 2.76, "asymmetry": 0.02, "isotope": "2H", "quadrupole_coupling_size_MHz": 0.191, "highest_NQR_line_MHz": 0.144}, "O": {"Vzz_1e21_V_per_m2": -13.6, "asymmetry": 0.41, "isotope": "17O", "quadrupole_coupling_size_MHz": 8.43, "highest_NQR_line_MHz": 2.45}, "N": {"Vzz_1e21_V_per_m2": -6.85, "asymmetry": 0.27, "Vzz_axis": "at 87° to the line to its nearest atom, an H", "isotope": "14N", "quadrupole_coupling_size_MHz": 3.38, "highest_NQR_line_MHz": 2.77}}}, "structure": {"cell": {"a": 5.12, "b": 8.321, "c": 9.706, "beta": 97.14}, "sites": [["C", "2a", 0.0236, -0.0011, 0.258], ["C", "2a", 0.0396, 0.6634, 0.807], ["C", "2a", 0.0408, 0.3852, 0.8651], ["C", "2a", 0.0659, 0.7882, 0.6961], ["C", "2a", 0.0977, 0.2129, 0.8281], ["C", "2a", 0.2013, 0.2957, 0.3947], ["C", "2a", 0.2899, 0, 0.3451], ["C", "2a", 0.2763, 0.4719, 0.9455], ["C", "2a", 0.2879, 0.1313, 0.4561], ["H", "2a", 0.0789, 0.6561, 0.2256], ["H", "2a", 0.1193, 0.8894, 0.0689], ["H", "2a", 0.1235, 0.2012, 0.1362], ["H", "2a", 0.1207, 0.9052, 0.7419], ["H", "2a", 0.1265, 0.4769, 0.6722], ["H", "2a", 0.1646, 0.1407, 0.9195], ["H", "2a", 0.1519, 0.0948, 0.5293], ["H", "2a", 0.2207, 0.752, 0.6339], ["H", "2a", 0.1937, 0.3826, 0.4787], ["H", "2a", 0.2525, 0.2083, 0.7599], ["H", "2a", 0.3345, 0.8832, 0.3945], ["H", "2a", 0.3481, 0.3406, 0.331], ["H", "2a", 0.399, 0.7129, 0.9471], ["H", "2a", 0.4429, 0.0251, 0.2787], ["H", "2a", 0.4823, 0.1407, 0.5171], ["O", "2a", 0.4446, 0.4106, 0.0319], ["N", "2a", 0.2702, 0.6266, 0.9054]], "relaxed_in": "r²SCAN+rVV10", "starting_structure": "a measured one from the Crystallography Open Database"}, "ground_state": {"method": "r²SCAN+rVV10", "program": "dft", "energy_above_hull_meV_per_atom": 75, "magnetic_order": "none"}, "notes_on_the_results": {"notes": ["By Löwdin's projections, N's p orbital along the axis of Vzz holds 1.60 electrons, and the two across it 1.24 each on average. These counts move charge from anions to cations, so they compare only between sites with like neighbours, and to about 0.03 electron. In our tests such counts followed large changes of a gradient, but not always those of about 10%.", "The remaining notes are on the crystal's structure and ground state.", "Its volume ends 8% smaller than in the measured structure from which it began. The calculation leaves out thermal and zero-point expansion."]}, "run_times": {"this_property": ["r²SCAN+rVV10 single point with electric field gradients (52 atoms, 96 k-points): 21 s on 16 vCPUs (Intel Xeon).", "r²SCAN+rVV10 single point (52 atoms, 96 k-points): 26 s on 16 vCPUs (AMD EPYC).", "Together these used 13 vCPU-minutes."]}}